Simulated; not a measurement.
{"formula": "BiCoSnO5", "space_group": "C2/c", "property": "magnetic ordering temperature, exchange couplings and magnons", "method": {"name": "r²SCAN+U (U = 2.3 eV on Co) fit to collinear orders' energies, with a classical Monte Carlo", "program": "The DFT code and UppASD 6.0.2", "known_error": "On oxides and fluorides with a U it was mostly too low, and came within a quarter of the measured ordering temperature for 7 of 9 in our first test but only 1 of 11 in a second, where it gave 0.1 to 2 times the measured one, and it was far too high for a ferromagnetic iodide."}, "notes": ["These values belong to the calculated collinear order, which may well not be the real one, and another order would have others.", "The couplings are from the energies of collinear orders, with the relaxed crystal held. 19 runs were made, in cells of up to 32 atoms. The k-meshes have 24 to 45 points.", "The model leaves out anisotropy, which can hold a collinear order against a small gain.", "The Curie–Weiss temperature is much rougher than an ordering temperature, and can have the wrong sign where couplings compete.", "A coupling's neighbours are the number of such pairs that an atom of its first site has, on average.", "With the same couplings, quantum spins S would have mean-field and Curie–Weiss temperatures (S + 1)/S times as large as these classical ones.", "With a U the couplings and magnons may still be too strong. Classical spins order too low, which can hide that in the temperature.", "The values leave out spin–orbit coupling.", "The remaining notes are on the crystal's structure and ground state.", "In our tests on oxides, the gap in r²SCAN with a U missed measured ones by 0.5 eV on average, and was about as often too wide as too narrow.", "r²SCAN+U can choose the wrong magnetic order, or give one to a crystal that really has none."], "caution": "Some of these results are doubtful; see the notes after them.", "values": {"neel_temperature_K": null, "mean_field_temperature_K": null, "curie_weiss_temperature_K": -48, "model_keeps_the_order": false, "magnon_bandwidth_meV": null, "mean_spins_with_what_they_induce_μB": {"Co": 4.0}, "chief_couplings": [{"pair": "Co–Co", "distance_Å": 4.14, "neighbours": 2, "spins": "half opposed", "J_meV": -0.93}, {"pair": "Co–Co", "distance_Å": 4.94, "neighbours": 2, "spins": "half opposed", "J_meV": -1.82}, {"pair": "Co–Co", "distance_Å": 5.77, "neighbours": 4, "spins": "opposed", "J_meV": -0.87}, {"pair": "Co–Co", "distance_Å": 6.05, "neighbours": 2, "spins": "half opposed", "J_meV": -0.73}, {"pair": "Co–Co", "distance_Å": 6.7, "neighbours": 2, "spins": "parallel", "J_meV": -0.07}, {"pair": "Co–Co", "distance_Å": 7.06, "neighbours": 2, "spins": "half opposed", "J_meV": -0.04}, {"pair": "Co–Co", "distance_Å": 7.38, "neighbours": 2, "spins": "opposed", "J_meV": -0.39}, {"pair": "Co–Co", "distance_Å": 7.78, "neighbours": 2, "spins": "opposed", "J_meV": -0.1}, {"pair": "Co–Co", "distance_Å": 8.26, "neighbours": 4, "spins": "parallel", "J_meV": -0.19}]}, "structure": {"cell": {"a": 6.702, "b": 9.389, "c": 7.379, "beta": 113.16}, "sites": [["Bi", "4e", 0, 0.3247, 0.25], ["Co", "4e", 0, 0.6745, 0.25], ["Sn", "4a", 0, 0, 0], ["O", "4e", 0, 0.0862, 0.25], ["O", "8f", 0.1069, 0.2059, 0.6051], ["O", "8f", 0.1794, 0.4519, 0.931]], "relaxed_in": "r²SCAN+U (U = 2.3 eV on Co)", "starting_structure": "a calculated one from the Alexandria database"}, "ground_state": {"method": "r²SCAN+U", "program": "dft", "energy_above_hull_meV_per_atom": 133, "magnetic_order": "antiferromagnetic"}, "notes_on_the_results": {"notes": ["They are fitted to E = −Σ J e·e over pairs of unit vectors, so a positive J favours parallel spins. There are 9 couplings, out to 8.3 Å, which take in those of longer bonds. The fit has no separate term for one bond within that reach, at 7.14 Å, so its coupling is either missing or taken in by others. The fit misses the energies by 0.01 meV per spin, where those energies span 8.0 meV per spin.", "All of one atom's couplings add up to: Co +3.58 meV. In such a sum each counts as positive where it favours this order. In the model, parallel spins lie 8.0 meV per spin above this order, with the structure held.", "Cooled in UppASD, the model ends in a spiral or canted state, 0.50 meV per spin below this order. That gain is 21.9% of the cooled state's energy. In that state the Co–Co pairs at 4.94 Å that are parallel in this order have a mean cosine of −0.53, and the Co–Co pairs at 7.38 Å that are opposed in this order have a mean cosine of +1.00.", "In a classical Monte Carlo (UppASD) the cooled state orders at 8.1 K, against 18 K in mean field. Since that state isn't the collinear order that was calculated, neither of its temperatures is given as a value."]}, "run_times": {"this_property": ["r²SCAN+U single point, 17 runs (32 atoms, 24 k-points, spin-polarised): 11 to 26 s each on 16 vCPUs (AMD EPYC), summing to 4.8 min.", "r²SCAN+U single point, 2 runs (16 atoms, 45 k-points, spin-polarised): 19 to 29 s each on 4 vCPUs (AMD EPYC).", "UppASD, classical Heisenberg Monte Carlo temperature scan with the model's ground state (4 spins and 44 couplings per cell, supercells of some thousands of spins): 70 s on 16 vCPUs (AMD EPYC).", "Together these used 99 vCPU-minutes."]}}